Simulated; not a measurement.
{"formula": "CsRbSe2", "space_group": "P-62m", "property": "Bader charges", "method": {"name": "r²SCAN+rVV10, with Bader's analysis of the density", "program": "our DFT code", "known_error": "In our tests on over 100 crystals, our DFT code's and VASP's mean charges of an element differed by 0.01 e in the median, and by about 0.3 e at most, in perchlorates, where our DFT code's match a calculation with all the electrons."}, "notes": ["A Bader charge is not an oxidation state: in a salt it's usually smaller, and in an alloy it also counts how the atoms share the space.", "Our own script averages the atoms' charges, and gives any maximum of the density on a bond between two like atoms of a non-metal or metalloid to those atoms.", "The remaining notes are on the crystal's structure and ground state.", "The gap in r²SCAN+rVV10 is typically 20 to 30% too narrow, by our tests."], "values": {"mean_charges_e": {"Cs": 0.76, "Rb": 0.8, "Se": -0.78}, "mean_basin_volumes_Å3": {"Cs": 40.7, "Rb": 30.7, "Se": 42.2}}, "structure": {"cell": {"a": 9.441, "c": 6.386}, "sites": [["Cs", "3f", 0.3571, 0, 0], ["Rb", "3g", 0.6881, 0, 0.5], ["Se", "2e", 0, 0, 0.1887], ["Se", "4h", "1/3", "2/3", 0.3118]], "relaxed_in": "r²SCAN+rVV10", "starting_structure": "a calculated one from the Open Quantum Materials Database"}, "ground_state": {"method": "r²SCAN+rVV10", "program": "our DFT code", "energy_above_hull_meV_per_atom": 24, "magnetic_order": "none"}, "notes_on_the_results": {"notes": ["The basins leave out 5% of the cell, where the density is under 0.001 electrons per bohr³."]}, "run_times": {"this_property": ["Our DFT code, r²SCAN+rVV10 single point with Bader charges (12 atoms, 96 k-points): 52 s on 4 vCPUs (Intel Xeon)."]}}